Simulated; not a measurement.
{"formula": "PrPt", "space_group": "Pnma", "property": "relaxed structure and ground state", "method": {"name": "r²SCAN0", "program": "our DFT code", "in_general": "The crystal is relaxed with density functional theory in our DFT code, a plane-wave PAW code, using r²SCAN0, a hybrid of r²SCAN with a quarter of exact exchange, with spin. DFT starts from a learned potential's guess (PET-MAD or PET-OMat) where that lies near the starting structure, and from the starting structure too where the guess goes far. A few collinear magnetic orders are tried wherever a moment survives, and the relaxation keeps the starting symmetry unless such an order lowers it. All this is at 0 K, for perfectly ordered crystals, without zero-point energy, spin–orbit coupling, a Hubbard U or long-range dispersion forces. Here r²SCAN relaxes each crystal first and searches its magnetic orders. r²SCAN0 then relaxes it again on a coarser k-mesh, and its energy is corrected to the usual mesh by the change that r²SCAN shows between the two. In HSE06, where we tested it, that leaves an error of about 2 meV per atom in an insulator, and up to 20 in a metal. Where both functionals give a crystal no moments and a gap of over 0.15 eV, and r²SCAN shows that the coarser mesh displaces its structure, that is corrected in the same way.", "caveats": ["Holding 4f in the core can leave false steps in formation energy against La and Lu, which keep it in the valence. We haven't measured them in r²SCAN0. A frozen 4f shell overstates the lanthanides' contraction. In our r²SCAN tests against measured cells, insulators' volumes were typically 2% too large with Pr or Nd and 1 to 2% too small with Dy to Tm, against 0.5% too large with Y, La or Lu.", "Our PAW files hold the 4f electrons of Pr in the core, as those of a trivalent ion, so its 4f moments and levels are left out unless a method treats that shell by name."]}, "notes": ["Pr is calculated as trivalent, with its 4f electrons held in the core, so their moment and levels are left out. Its PAW file is pslibrary's, regenerated by Quantum ESPRESSO 7.5's atomic code with an added f projector that was set by agreement with VASP.", "Holding 4f in the core can leave false steps in formation energy against La and Lu, which keep it in the valence. We haven't measured them in r²SCAN0. A frozen 4f shell overstates the lanthanides' contraction. In our r²SCAN tests against measured cells, insulators' volumes were typically 2% too large with Pr or Nd and 1 to 2% too small with Dy to Tm, against 0.5% too large with Y, La or Lu.", "r²SCAN0 began from r²SCAN's result, and ran on a coarser k-mesh. Its energy is corrected to the usual mesh by the change that r²SCAN shows between the two, which in a metal leaves it uncertain by 5 to 20 meV per atom."], "caution": "Some of these results are doubtful; see the notes after them.", "structure": {"cell": {"a": 7.359, "b": 4.673, "c": 5.708}, "sites": [["Pr", "4c", 0.183, 0.25, 0.139], ["Pt", "4c", 0.0426, 0.25, 0.6506]], "relaxed_in": "r²SCAN0", "starting_structure": "a calculated one from the Materials Project", "before_relaxation": {"space_group": "Pnma", "cell": {"a": 7.418, "b": 4.619, "c": 5.744}, "sites": [["Pr", "4c", 0.1831, 0.25, 0.1381], ["Pt", "4c", 0.0444, 0.25, 0.6525]]}}, "values": {"volume_Å3_per_atom": 24.54, "density_g_per_cm3": 11.37, "band_gap_eV": 0.0, "magnetic_order_without_4f_moments": "none"}, "notes_on_the_results": {"notes": ["Relaxed PrPt: space group Pnma, 8 atoms in the primitive cell, 24.54 Å³ per atom, 11.37 g/cm³", "Neighbours: Pr has 7 Pt at 2.97 to 3.12 Å and 8 Pr (4 at 3.82, 2 at 3.89 and 2 at 3.90 Å). Pt has 2 Pt at 2.97 Å and 7 Pr at 2.97 to 3.12 Å.", "Formation energy: −1.387 eV per atom, from double hcp Pr (space group P6_3/mmc) and fcc Pt (space group Fm-3m; taken without spin, since in our test a weakly magnetic state that lay 0.09 eV per atom lower on a coarse k-mesh couldn't be kept through a relaxation).", "Magnetism: no moments. Pr's 4f moment is left out, since its 4f electrons are held in the core. No lower state with moments came from a search in r²SCAN, or from a start with high spins in r²SCAN0.", "r²SCAN had relaxed the crystal to 24.63 Å³ per atom.", "Band gap (r²SCAN0): none, so it is a metal."], "on_the_method": {"caveats": ["Formation energy: −1.387 eV per atom, from double hcp Pr (space group P6_3/mmc) and fcc Pt (space group Fm-3m; taken without spin, since in our test a weakly magnetic state that lay 0.09 eV per atom lower on a coarse k-mesh couldn't be kept through a relaxation)."]}}, "run_times": {"this_calculation": ["Our DFT code, r²SCAN single point, 7 runs (8 atoms): from 5 s (90 k-points) to 28 s (480 k-points) on 4 vCPUs (AMD EPYC), summing to 1.9 min.", "Our DFT code, r²SCAN relaxation, 2 runs (8 atoms, 5 steps): 8 s (200 k-points) and 14 s (480 k-points) on 16 vCPUs (AMD EPYC).", "Our DFT code, r²SCAN0 single point, 3 runs (8 atoms, 90 k-points): from 2.6 min to 7.5 min (spin-polarised) on 16 vCPUs, summing to 17 min.", "Our DFT code, r²SCAN0 relaxation (8 atoms, 90 k-points, 6 steps): 6.8 min on 16 vCPUs (AMD EPYC).", "Together these used 6.6 vCPU-hours."]}}